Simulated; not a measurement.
{"formula": "TmCo3B2", "space_group": "P6/mmm", "property": "magnetic moments under pressure", "method": {"name": "r²SCAN, from cells of slightly less and more volume with the shape and atoms relaxed, at 0 K", "program": "our DFT code", "known_error": "In our tests of r²SCAN on three strongly magnetic metals, the net moment's fall with pressure was within 12% of the measured one in two of them, but three times too small in YFe₂, and in 29 crystals whose d ln m/d ln V was 1 or more, another meta-GGA found no magnetic order in half, and typically differed by a factor of two in the rest; none of those tests used our PAW files with 4f in the core."}, "notes": ["The remaining notes are on the crystal's structure and ground state.", "Tm is calculated as trivalent, with its 4f electrons held in the core, so their moment and levels are left out. Its PAW file is pslibrary's, regenerated with an added f projector that was set by agreement with VASP.", "r²SCAN puts the magnetic metals Cr, Fe and Co too low in energy beside many of their compounds, so one that has been made can seem unstable, most of all where that element is among its competing phases.", "r²SCAN can give a metal moments that are too large, or that the real one lacks, and can choose the wrong order."], "structure": {"cell": {"a": 4.984, "c": 2.927}, "sites": [["Tm", "1a", 0, 0, 0], ["Co", "3g", 0.5, 0, 0.5], ["B", "2c", "1/3", "2/3", 0]], "relaxed_in": "r²SCAN", "starting_structure": "a measured one from the Crystallography Open Database"}, "values": {"log_moment_slope_with_log_volume": 3.17, "hydrostatic_bulk_modulus_GPa": 217}, "ground_state": {"method": "r²SCAN", "program": "our DFT code", "energy_above_hull_meV_per_atom": 8, "magnetic_order_without_4f_moments": "ferrimagnetic", "kind_of_order_is_decided_in_this_method": false}, "notes_on_the_results": {"notes": ["With 2% less and more volume (steps of 0.02 in ln V), and the shape and atoms relaxed, in the same magnetic order, the pressure changes by +4.54 and −4.15 GPa, which is a bulk modulus of 217 GPa. Each 1% of volume changes a by 0.32% and c by 0.35%.", "The integral of the spin density's size, which is 0.29 μB per atom, changes by −6.06% when squeezed and by +6.62% when stretched, so d ln m/d ln V is 3.17. The net moment changes by −0.012 and +0.014 μB per formula unit."]}, "run_times": {"this_property": ["Our DFT code, r²SCAN relaxation in a fixed cell, 6 runs (6 atoms, 1,320 k-points, spin-polarised): from 10 s (1 step) to 23 s (3 steps) on 16 vCPUs (AMD EPYC), summing to 93 s."]}}